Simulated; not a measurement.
{"reaction": "[VOF₃(HF)(H₂O)] + HF ⇌ [VF₅(H₂O)] + H₂O", "what": "Exchange of hydroxide, oxide or water for HF, to give V(V) with 5 × fluoride, at a net charge of 0", "ligand": {"name": "fluoride", "as_a_neutral_molecule": "HF", "SMILES_without_its_movable_protons,_and_with_its_donors_numbered": "[F-:1]"}, "about": "An equilibrium in water at 25 °C and infinite dilution, of the sort that decides what wet etches, cleans and polishes dissolve and keep in solution. A complex here has one central atom, and is given in its lowest form found, with whatever number of bound waters that has. Ions and ligands are crossed to fill series, so many of these species would really precipitate, polymerise or react further, or form too slowly to be seen, and none of that is considered.", "series": ["Exchange of hydroxide, oxide or water for HF, to give M(V) with 5 × fluoride, at a net charge of 0", "Exchange of hydroxide, oxide or water for L, with a charge of 0, to give V(V) with 5 × L, at a net charge of 0", "Exchange of hydroxide, oxide or water for HF, to give V(V) with n × fluoride, at a net charge of 0", "Exchange of hydroxide, oxide or water for HF, to give V(V) with 5 × fluoride, at a net charge of q"], "method": {"solvent": "There are two models of the water, both inside a continuum. The fuller one gives each solute 12 explicit outer waters, beyond any that are bound to its centre. The other has no outer waters. The continuum has no hydrogen bonds, and hydrates small or highly charged ions too weakly, so without outer waters a reaction that neutralises charge is often too favourable by many powers of ten.", "structures": "The learned potential OrbMol-v2, with a cheap continuum and corrections from DFT, searched the number of bound waters, the donors, the protons' places, the shape and the conformation. The lowest forms were then relaxed in B3LYP-D4 by PySCF, in C-PCM water with SMD's radii, with def2-SVP on H to F, def2-TZVP on heavier atoms (less the main groups' f functions), and diffuse functions on N, chalcogens and halogens. They were ranked by their free energy in ωB97M-V, the main method, less 8 kJ/mol for each bound water, which is our estimate of its gain from outer waters. The lowest was given outer waters, as were any close second and any likely form with one or two more bound waters, which may last only among outer ones. The lowest of those was then taken, by that method and the potential's vibrations, or by DFT's own where those were in doubt. It's used in every method. The model with no outer waters uses the form from which that cluster was begun, which needn't be its own lowest. Except under its clusters, a species is described below as it is with no outer waters.", "outer_waters": "The learned potential searched about 250 arrangements of the outer waters on that form, and B3LYP-D4 relaxed the whole of the likeliest cluster in which the solute keeps its protons and ligands. Its vibrations are from one-sided differences of DFT's forces, less the potential's estimate of their anharmonic error. A solute X has the chemical potential of X(H₂O)₁₂, less that of (H₂O)₁₂ at a twelfth of the liquid's concentration. One minimum so stands for the liquid's many arrangements. Bound waters may come off as it relaxes, which leaves more than 12 outer ones, and those further ones are subtracted at water's own chemical potential. The solute's conformation isn't searched again among the waters, so it may keep an inner hydrogen bond that they would really open. A free ligand, or an ion with only water's ligands, usually has the mean of two or three independent searches. Any CCSD(T) value with outer waters is ωB97M-V's, plus what CCSD(T) changes in the reaction without them, in which each proton is for this counted as H₃O⁺ less H₂O. There is none if a species has another form among the waters.", "free_energies": "All methods share the terms for nuclear motion: a rigid rotor with B3LYP-D4's unscaled harmonic vibrations, from differences of its forces, with Grimme's free-rotor entropy for modes under about 100 cm⁻¹. Small imaginary wavenumbers, which waters' nearly free turns often give, count as real. The terms include the spin's multiplicity and the symmetry number, which for a complex and its clusters is that of its donors on the nearest ideal polyhedron, halved if it's chiral and its ligand isn't. A linear complex has the whole molecule's, if that is larger. Other forms, conformers and orbital degeneracy aren't counted. Solutes are at 1 mol/L, and water is the pure liquid.", "stand_ins": "So it searched again, with a closed-shell element standing in for the centre, for the outer waters of [VOF₃(HF)(H₂O)], and for the outer waters of [VF₅(H₂O)]. DFT relaxed both results with the real element, and the second was taken if it was clearly lower or a new form.", "energies": "Final energies are single points by PySCF, in the def2-TZVPD basis with density fitting, in SMD's continuum of water at 25 °C, with SMD18's radii for Br and I and at least 2 Å for each metal. Elements past Kr have def2's scalar-relativistic core potentials, and there is no other relativity, no spin–orbit coupling and no counterpoise correction. The second continuum is C-PCM, with 1.2 times the van der Waals radii (1.32 Å for H, and at least 2.4 Å for metals) and no surface tensions. The values in a vacuum are on the same structures. There most ions with two or more negative charges don't bind their last electrons, which only the basis holds in. CCSD(T) is a composite estimate of its basis limit in a vacuum, with ωB97M-V's solvation energy added: Hartree–Fock in quadruple zeta, MP2's correlation extrapolated from triple and quadruple zeta (both by PySCF), and Psi4's DLPNO-CCSD(T) less its local MP2 in triple zeta, with its normal cut-offs, but for a tight one on pairs and looser ones on triples. The bases are jun-cc-pV(n+d)Z for H, B to F and Al to Cl, cc-pwCVnZ for the d block, and aug-cc-pwCVnZ less its highest diffuse shell for the heavier p block, with core potentials from Cu on. The d block's outer cores and the heavier p block's d shells are correlated, and other cores are frozen. On 14 small reactions of ours, the local approximation was 0.014 eV (0.6% of their mean size) from canonical CCSD(T) on average, and at most 0.04 eV (3%), and bound every complex a little too weakly. The local approximation can err more for a metal's oxo ions than for other species. On seven such reactions it was within 0.04 eV of canonical CCSD(T) for four, and off by 1.0, 2.2 and 2.3 powers of ten for the rest, the last being for HMnO₄'s pKa with no outer waters, which it puts at −2.0 against the canonical −4.3 (about 50% off).", "water": "With outer waters, a water molecule's chemical potential is the step from (H₂O)₁₂ to (H₂O)₁₃, by the means of about 16 searches of each. Without them, it's that of one molecule in the continuum, at 55.34 mol/L.", "properties": "Charges, spins and Wiberg's bond orders are of ωB97M-V's orbitals in SMD, in intrinsic atomic orbitals that are built on the free atoms' Hartree–Fock orbitals. The frontier levels are that calculation's too, where the lowest empty one is often a diffuse state, and the dipole is about the centre of mass.", "tests": "Of 464 species that were searched again with twice the starts, 13 came out over 14 kJ/mol lower with outer waters, which is 2.5 powers of ten in a constant, and 13 as much higher. The largest fall was 25 kJ/mol. Of 925 searches of outer waters on ions that had several, 1 ended over 25 kJ/mol above their middle one, or the lower of two. Such a stray is left out, but wouldn't be noticed in a complex with a ligand, which nearly always has only one. In 189 reactions with no outer waters, ωB97M-V/def2-QZVPPD was 2.9 kJ/mol from the main method on average (4.2% of their free energies' mean size). In 189 reactions with no outer waters, ωB97M-V by Psi4 was 0.9 kJ/mol from the main method on average (1.3% of their free energies' mean size).", "runs": "The runs below include those on rival forms, whose warnings needn't apply to the forms that are used."}, "doubts": ["Some of these results are doubtful; see the notes after them."], "no_value_with_outer_waters": "No cluster of [VOF₃(HF)(H₂O)] lasted in DFT: in 4 attempts, a hydroxide or hydronium ion split off; in 1 attempt, a ligand came off the centre. No cluster of [VF₅(H₂O)] lasted in DFT: in 5 attempts, a hydroxide or hydronium ion split off.", "results": [{"model": "with no outer waters", "equation": "[VOF₃(HF)(H₂O)] + HF ⇌ [VF₅(H₂O)] + H₂O", "known_error": "We found too few measured constants of this sort to check it. As a rough guide, this is the check of our binding constants. Against 553 binding constants that were measured, or follow from measured constants, ωB97M-V's values with no outer waters were 9.3 powers of ten off on average (185% of their mean size), with a mean error of +9.3.", "log₁₀ K of exchange": {"ωB97M-V": -14.5, "PBE0-D3(BJ)": -12.4, "r²SCAN-D4": -6.5, "LC-ωPBE-D3(BJ)": -14.4, "CCSD(T)": -26.6}, "agreement": "The 5 methods agree in sign, and span 20.1, or 139% of ωB97M-V's value. They share the structures and the model of the water, whose errors aren't in that spread.", "in_another_continuum": {"ωB97M-V in C-PCM": -14.8}}], "free_energy's_parts_kJ_per_mol": {"ωB97M-V energy in a vacuum": 41.4, "ωB97M-V SMD solvation": 17.9, "B3LYP-D4 nuclear motion, with spin and symmetry": 23.5, "total with no outer waters": 82.7}, "species": [{"species": "[VOF₃(HF)(H₂O)]", "spin": "singlet", "coordination_number": 6, "shape": "distorted octahedral", "opposite_each_other": ["F and H₂O", "HF and O"], "bonds_to_the_centre": [{"donor": "F", "B3LYP-D4_lengths_Å": [1.766, 1.778, 1.781], "ωB97M-V_bond_orders": [0.76, 0.72, 0.71]}, {"donor": "HF", "B3LYP-D4_lengths_Å": [2.688], "ωB97M-V_bond_orders": [0.05]}, {"donor": "O", "B3LYP-D4_lengths_Å": [1.557], "ωB97M-V_bond_orders": [2.14]}, {"donor": "H₂O", "B3LYP-D4_lengths_Å": [2.092], "ωB97M-V_bond_orders": [0.31]}], "ωB97M-V_charges_e": {"V": 1.62, "F, on average": -0.49, "HF": 0.03, "H₂O": 0.2, "O": -0.37}, "most_positive_proton": {"on": "F", "ωB97M-V_charge_e": 0.513, "B3LYP-D4_bond_length_Å": 0.938}, "ωB97M-V_levels_eV": {"highest filled": -12.785, "lowest empty": -1.556}, "ωB97M-V_dipole_D": 7.9, "ωB97M-V_SMD_solvation_energy_kJ_per_mol": -75.3, "CCSD_T1_diagnostic": 0.0279, "B3LYP-D4_zero_point_energy_kJ_per_mol": 120.5, "symmetry_number": 1, "searched": {"relaxations by the learned potential": 352, "constitutions ranked by DFT": 15, "forms that DFT began to relax": 8}}, {"species": "HF", "spin": "singlet", "most_positive_proton": {"on": "F", "ωB97M-V_charge_e": 0.511, "B3LYP-D4_bond_length_Å": 0.936}, "ωB97M-V_most_negative_donor's_charge_e": -0.51, "ωB97M-V_levels_eV": {"highest filled": -14.327, "lowest empty": 2.126}, "ωB97M-V_dipole_D": 2.17, "ωB97M-V_SMD_solvation_energy_kJ_per_mol": -17.9, "CCSD_T1_diagnostic": 0.01, "B3LYP-D4_zero_point_energy_kJ_per_mol": 23.4, "symmetry_number": 1, "searched": {"relaxations by the learned potential": 88, "constitutions ranked by DFT": 1, "forms that DFT began to relax": 1}, "its_clusters_with_outer_waters": [{"hydrogen_bonds_given_to_the_outer_waters": 1, "hydrogen_bonds_taken_from_them": 2, "ωB97M-V_charge_on_them_e": 0.17, "ωB97M-V_chemical_potential_less_that_with_no_outer_waters_kJ_per_mol": -12.1}, {"hydrogen_bonds_given_to_the_outer_waters": 1, "hydrogen_bonds_taken_from_them": 1, "ωB97M-V_charge_on_them_e": 0.16, "ωB97M-V_chemical_potential_less_that_with_no_outer_waters_kJ_per_mol": -9.1}, {"hydrogen_bonds_given_to_the_outer_waters": 1, "hydrogen_bonds_taken_from_them": 2, "ωB97M-V_charge_on_them_e": 0.17, "ωB97M-V_chemical_potential_less_that_with_no_outer_waters_kJ_per_mol": -8.6}]}, {"species": "[VF₅(H₂O)]", "spin": "singlet", "coordination_number": 6, "shape": "octahedral", "opposite_each_other": ["F and F", "F and F", "F and H₂O"], "bonds_to_the_centre": [{"donor": "F", "B3LYP-D4_lengths_Å": [1.723, 1.755, 1.756, 1.761, 1.763], "ωB97M-V_bond_orders": [0.93, 0.84, 0.84, 0.84, 0.83]}, {"donor": "H₂O", "B3LYP-D4_lengths_Å": [2.111], "ωB97M-V_bond_orders": [0.32]}], "ωB97M-V_charges_e": {"V": 1.79, "F, on average": -0.4, "H₂O": 0.21}, "most_positive_proton": {"on": "O", "ωB97M-V_charge_e": 0.45, "B3LYP-D4_bond_length_Å": 0.974}, "ωB97M-V_levels_eV": {"highest filled": -13.131, "lowest empty": -3.095}, "ωB97M-V_dipole_D": 5.95, "ωB97M-V_SMD_solvation_energy_kJ_per_mol": -44.6, "CCSD_T1_diagnostic": 0.0304, "B3LYP-D4_zero_point_energy_kJ_per_mol": 96.6, "symmetry_number": 4, "searched": {"relaxations by the learned potential": 352, "constitutions ranked by DFT": 12, "forms that DFT began to relax": 12}, "B3LYP-D4_harmonic_wavenumbers_cm⁻¹": "113 125 155 164 258 266 273 280 293 336 338 488 555 660 662 666 705 741 1572 3712 3787", "B3LYP-D4_atoms_Å": "V 0.000 0.000 0.000; F -1.701 -0.133 -0.437; F 0.556 -0.506 -1.550; F -0.096 -1.569 0.781; F 1.633 0.200 0.633; F -0.084 1.730 -0.287; O -0.692 0.613 1.897; H -0.470 1.519 2.177; H -0.485 0.029 2.649"}], "notes_on_the_results": {"doubts": ["[VF₅(H₂O)]: CCSD's T1 diagnostic is large, at 0.030, so CCSD(T) is less sure than usual."]}, "run_times": ["a search by a learned potential (OrbMol-v2, with a cheap continuum), with single points by B3LYP-D4 in C-PCM water in PySCF, 4 runs (2 to 13 atoms): 18 to 147 s each on 8 vCPUs (AMD EPYC, Intel Xeon).", "relaxation of the likeliest forms by B3LYP-D4 in C-PCM water, in PySCF, 2 runs (12 to 13 atoms): 202 to 223 s each on 8 vCPUs (AMD EPYC).", "a search by a learned potential (OrbMol-v2, with a cheap continuum), with single points and forces by B3LYP-D4 in C-PCM water in PySCF, 2 runs (13 to 15 atoms): 139 to 194 s each on 8 vCPUs (AMD EPYC).", "relaxation of the likeliest forms by B3LYP-D4 in C-PCM water, in PySCF, 3 runs (2 to 9 atoms): 16 to 195 s each on 4 vCPUs (AMD EPYC, Intel Xeon).", "vibrations by B3LYP-D4 in C-PCM water, in PySCF, 4 runs (2 to 10 atoms): 5 to 270 s each on 4 vCPUs (AMD EPYC, Intel Xeon).", "def2-TZVPD single points in PySCF, in four functionals in SMD water, and in ωB97M-V also in C-PCM and a vacuum, 4 runs (2 to 10 atoms): 9 to 248 s each on 4 vCPUs (AMD EPYC).", "a search for forms with more bound waters by a learned potential (OrbMol-v2, with a cheap continuum), with single points by B3LYP-D4 in C-PCM water in PySCF, 2 runs (12 to 13 atoms): 34 to 36 s each on 8 vCPUs (AMD EPYC).", "a search of outer waters by a learned potential (OrbMol-v2, with a cheap continuum), 5 runs (38 to 46 atoms): 374 to 1,101 s each on 32 vCPUs (AMD EPYC, Intel Xeon).", "relaxation with outer waters by B3LYP-D4 in C-PCM water, in PySCF, 7 runs (38 to 46 atoms): 313 to 3,050 s each on 16 vCPUs (AMD EPYC, Intel Xeon).", "a search of outer waters by a learned potential (OrbMol-v2, with a cheap continuum), with a closed-shell stand-in for the centre, 2 runs (45 to 46 atoms): 891 to 1,192 s each on 32 vCPUs (AMD EPYC, Intel Xeon).", "vibrations with outer waters by B3LYP-D4 in C-PCM water, in PySCF, 3 runs (38 atoms): 856 to 901 s each on 32 vCPUs (AMD EPYC).", "def2-TZVPD single points in PySCF, in three functionals in SMD water, 3 runs (38 atoms): 551 to 857 s each on 8 vCPUs (AMD EPYC, Intel Xeon)."]}